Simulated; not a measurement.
{"material": "Ca₅Si₃ on c-BN(001)", "family": "contacts to nitride semiconductors", "design": {"semiconductor": "c-BN", "face": "(001)", "contact": "Ca5Si3"}, "name": "Ca₅Si₃ on c-BN(001)", "semiconductor": "c-BN", "semiconductor_face": "(001)", "contact": "Ca5Si3", "contact_structure": "relaxed from COD 1525743", "contact_space_group": "I4/mcm", "spin": "none, so any magnetic order is left out", "terminating_element": null, "segregated_element": null, "method": "Periodic cells of alternating semiconductor and contact, each with two interfaces and its own orientation of the contact, which takes the strain. The learned potential PET-MAD chose each cell's endings and arrangement. Our DFT code then relaxed all but the semiconductor's middle in r²SCAN (PAW, 480 eV). A barrier joins r²SCAN's Fermi level to the bulk's HSE06 band edges through the electrostatic potential in that middle, with spin–orbit coupling in the valence edge. It and the interface energy are means of the cell's two interfaces. The interface energy is against the bulk semiconductor and the strained contact, whose strain energy is the learned potential's, at the chemical potentials given, which are in the middle of any range that is left free, and against the pure element for any added atoms. That with no reservoir has each cell at the potentials that favour it least, of those that the two crystals allow. A relaxation has settled once its forces are under 0.12 eV/Å and the next step promises under 0.03 eV, or once they are under 0.35 eV/Å and two steps have gained under 0.03 eV.", "check_against_measurements": {"summary": "This method failed its comparison with measurements on such contacts. Against published electron barriers of 13 contacts on GaN and AlN, it was 1.16 eV off (root mean square), though studies of n-type and p-type layers differ by more than that among themselves. Within one study, the difference between two contacts was 1.00 eV off, which is worse than the 0.42 eV of predicting none. AlGaN₂, BN, most compounds and interface energies are unchecked. That comparison came before the search was made to favour stoichiometric faces, and a rerun of most of its cases was still worse than predicting none. The calculated gaps of GaN and AlN are 3.15 and 5.61 eV, against a measured 3.43 (Liu et al., MRS Proceedings) and 6.02 (Physical Review B 82, 075208, 2010). So these values are this method's, and aren't known to be a real contact's.", "properties": {}}, "notes": ["with one cell, the barrier is that of the arrangement found, and another search could give a different one", "every interface is clean and at 0 K; the search lets the outer 3 to 4 Å of each crystal mix, which for a reactive metal can take up most or all of the contact, as that may be only 11 Å thick", "the search is short and can miss the lowest arrangement, and the barriers have no image lowering or band bending", "the k-mesh is shifted to leave out the zone's centre, so states at a band's very edge aren't sampled; a negative barrier means that the Fermi level lies in the band, and its size is rough", "VASP supplied the band edges' small steps from the k-mesh to the true extrema, and the spin–orbit shift", "in choosing the cells, any more or less N than a stoichiometric face has was priced at whichever end of the semiconductor's range of chemical potentials favours it least"], "electron_barrier_eV": 3.15, "hole_barrier_eV": 2.63, "hse06_band_gap_eV": 5.78, "interface_energy_J_per_m2": 3.06, "interface_energy_with_no_reservoir_J_per_m2": 3.79, "values_are": "means over the cells", "cells_without_a_result": 0, "barrier_standard_error_eV": 0.27, "barrier_standard_error_is": "from the 0.27 eV by which such a contact's cells usually scatter", "chemical_potentials_against_the_elements_eV": {"B": -1.32, "N": -1.32, "Ca": -0.45, "Si": -0.75}, "cells": [{"contact_face": "(001)", "contact_strains_percent": [-5.5, -5.5], "area_angstrom2": 52.2, "formula": "B72Ca18N74Si8", "electron_barrier_eV": 3.15, "hole_barrier_eV": 2.63, "interface_energy_J_per_m2": 3.06, "k_mesh": [4, 4, 1], "largest_force_eV_per_angstrom": 0.215, "relaxation_settled": true, "thickest_mixed_layer_angstrom": 0.0, "contact_atoms": 26, "contact_atoms_over_3.6_angstrom_from_the_semiconductors": 18, "structure_from_the_learned_potential": {"lattice_angstrom": [[5.11, 5.11, 0.0], [-5.11, 5.11, 0.0], [-3.96, -0.509, 30.886]], "species": ["Ca", "Si", "Si", "Ca", "Ca", "Ca", "Ca", "N", "N", "N", "N", "N", "B", "B", "B", "B", "B", "B", "B", "B", "N", "N", "N", "N", "N", "N", "N", "N", "B", "B", "B", "B", "B", "B", "B", "B", "N", "N", "N", "N", "N", "N", "N", "N", "B", "B", "B", "B", "B", "B", "B", "B", "N", "N", "N", "N", "N", "N", "N", "N", "B", "B", "B", "B", "B", "B", "B", "B", "N", "N", "N", "N", "N", "N", "N", "N", "B", "B", "B", "B", "B", "B", "B", "B", "N", "N", "N", "N", "N", "N", "N", "N", "B", "B", "B", "B", "B", "B", "B", "B", "N", "N", "N", "N", "N", "N", "N", "N", "B", "B", "B", "B", "B", "B", "B", "B", "N", "N", "N", "N", "N", "N", "N", "N", "B", "B", "B", "B", "B", "B", "B", "B", "N", "N", "N", "N", "N", "N", "N", "N", "B", "B", "B", "B", "B", "B", "B", "B", "N", "N", "N", "N", "N", "Ca", "Ca", "Ca", "Ca", "Si", "Si", "Ca", "Ca", "Ca", "Ca", "Si", "Si", "Si", "Si", "Ca", "Ca", "Ca", "Ca", "Ca"], "cartesian_positions_angstrom": [[-2.629, 6.323, -13.151], [-0.042, 5.616, -11.892], [-0.024, 0.508, -11.709], [2.792, 6.154, -9.636], [0.235, 3.588, -9.631], [-3.166, 4.606, -9.564], [-0.643, 7.294, -9.482], [1.272, 5.035, -8.18], [-1.349, 5.318, -8.183], [1.293, 7.862, -8.181], [-1.153, 2.548, -8.144], [3.859, 4.827, -8.122], [0.042, 5.141, -7.37], [2.508, 5.009, -7.342], [-2.434, 2.578, -7.349], [0.059, 2.529, -7.201], [4.775, 5.039, -7.101], [-2.223, 5.162, -7.08], [0.388, 7.723, -7.084], [2.0, 2.535, -7.021], [0.029, 6.441, -6.36], [2.572, 6.385, -6.35], [2.505, 3.765, -6.326], [-2.516, 3.879, -6.329], [-0.012, 1.213, -6.312], [-2.605, 6.398, -6.328], [-0.009, 3.854, -6.299], [0.021, 8.93, -6.278], [3.799, 6.383, -5.416], [1.329, 6.389, -5.432], [-1.25, 6.426, -5.415], [-1.316, 8.897, -5.394], [-1.244, 3.841, -5.401], [1.229, 3.848, -5.39], [-3.784, 3.862, -5.381], [1.238, 1.233, -5.373], [3.812, 5.093, -4.519], [1.305, 7.67, -4.52], [-1.261, 5.131, -4.517], [-1.28, 2.557, -4.511], [1.251, 2.543, -4.509], [1.28, 5.122, -4.515], [-1.287, 7.654, -4.506], [-3.83, 5.104, -4.484], [5.098, 5.104, -3.6], [-0.007, 2.552, -3.599], [-2.547, 2.556, -3.6], [-2.543, 5.115, -3.601], [2.539, 2.552, -3.601], [2.55, 5.108, -3.604], [0.006, 5.119, -3.604], [0.009, 7.668, -3.611], [0.0, 1.278, -2.71], [0.0, 3.832, -2.71], [-2.555, 3.832, -2.71], [-2.555, 6.387, -2.71], [2.555, 3.832, -2.71], [2.555, 6.387, -2.71], [0.0, 6.387, -2.71], [0.0, 8.942, -2.71], [-3.832, 3.832, -1.807], [1.278, 1.278, -1.807], [3.832, 6.387, -1.807], [-1.278, 3.832, -1.807], [-1.278, 6.387, -1.807], [3.832, 3.832, -1.807], [1.278, 3.832, -1.807], [1.278, 6.387, -1.807], [-3.832, 5.11, -0.903], [1.278, 2.555, -0.903], [-1.278, 2.555, -0.903], [-1.278, 5.11, -0.903], [-1.278, 7.665, -0.903], [3.832, 5.11, -0.903], [1.278, 5.11, -0.903], [1.278, 7.665, -0.903], [-2.555, 2.555, 0.0], [-2.555, 5.11, 0.0], [5.11, 5.11, 0.0], [0.0, 2.555, 0.0], [0.0, 5.11, 0.0], [0.0, 7.665, 0.0], [2.555, 2.555, 0.0], [2.555, 5.11, 0.0], [-2.555, 3.832, 0.903], [-2.555, 6.387, 0.903], [0.0, 1.278, 0.903], [0.0, 3.832, 0.903], [0.0, 6.387, 0.903], [0.0, 8.942, 0.903], [2.555, 3.832, 0.903], [2.555, 6.387, 0.903], [3.832, 6.387, 1.807], [-1.278, 3.832, 1.807], [-3.832, 3.832, 1.807], [1.278, 1.278, 1.807], [1.278, 3.832, 1.807], [1.278, 6.387, 1.807], [-1.278, 6.387, 1.807], [3.832, 3.832, 1.807], [-1.278, 2.555, 2.71], [-1.278, 5.11, 2.71], [-3.832, 5.11, 2.71], [1.278, 2.555, 2.71], [1.278, 5.11, 2.71], [1.278, 7.665, 2.71], [-1.278, 7.665, 2.71], [3.832, 5.11, 2.71], [5.108, 5.114, 3.594], [0.004, 2.554, 3.597], [2.556, 7.67, 3.602], [-2.555, 5.113, 3.601], [2.556, 2.547, 3.599], [2.556, 5.123, 3.594], [0.004, 5.112, 3.595], [-0.001, 7.666, 3.595], [2.552, 3.838, 4.5], [-0.004, 6.388, 4.503], [0.002, 1.276, 4.51], [-0.005, 8.946, 4.51], [2.555, 6.405, 4.518], [0.005, 3.834, 4.514], [-2.556, 6.369, 4.525], [-2.556, 3.838, 4.526], [3.804, 3.838, 5.358], [1.306, 3.836, 5.368], [-1.262, 1.304, 5.39], [-1.261, 6.353, 5.393], [1.259, 6.429, 5.387], [-3.848, 6.357, 5.399], [1.278, 8.939, 5.404], [-1.28, 3.838, 5.404], [-1.305, 7.647, 6.307], [3.805, 5.127, 6.315], [1.301, 5.141, 6.32], [1.302, 2.538, 6.316], [-1.247, 2.551, 6.336], [1.239, 7.663, 6.344], [-1.244, 5.117, 6.345], [-3.87, 5.109, 6.356], [0.03, 2.832, 7.07], [-0.05, 7.94, 7.071], [0.041, 4.827, 7.076], [-0.044, 9.946, 7.09], [2.554, 5.448, 7.121], [-2.549, 7.343, 7.119], [-2.506, 2.605, 7.383], [-2.599, 5.072, 7.393], [0.168, 3.824, 8.101], [-0.193, 8.932, 8.106], [2.59, 6.368, 8.18], [-2.55, 3.834, 8.185], [-2.556, 6.443, 8.191], [1.302, 7.785, 9.702], [-1.358, 5.054, 9.718], [1.145, 2.454, 9.774], [3.652, 5.002, 9.792], [1.16, 5.057, 11.666], [-4.015, 5.123, 11.672], [0.406, 7.65, 13.22], [3.689, 5.793, 13.265], [1.795, 2.534, 13.274], [-1.463, 4.404, 13.246], [-1.443, 6.481, 15.441], [-0.294, 2.551, 15.462], [3.665, 3.685, 15.45], [2.502, 7.652, 15.444], [1.12, 5.098, 15.489], [-4.01, 5.097, 15.602], [1.828, 2.58, 17.721], [0.374, 7.606, 17.693], [-1.417, 4.359, 17.708]]}, "structure_relaxed_in_r2scan": {"lattice_angstrom": [[5.11, 5.11, 0.0], [-5.11, 5.11, 0.0], [-4.351, -0.129, 30.966]], "species": ["Ca", "Si", "Si", "Ca", "Ca", "Ca", "Ca", "N", "N", "N", "N", "N", "B", "B", "B", "B", "B", "B", "B", "B", "N", "N", "N", "N", "N", "N", "N", "N", "B", "B", "B", "B", "B", "B", "B", "B", "N", "N", "N", "N", "N", "N", "N", "N", "B", "B", "B", "B", "B", "B", "B", "B", "N", "N", "N", "N", "N", "N", "N", "N", "B", "B", "B", "B", "B", "B", "B", "B", "N", "N", "N", "N", "N", "N", "N", "N", "B", "B", "B", "B", "B", "B", "B", "B", "N", "N", "N", "N", "N", "N", "N", "N", "B", "B", "B", "B", "B", "B", "B", "B", "N", "N", "N", "N", "N", "N", "N", "N", "B", "B", "B", "B", "B", "B", "B", "B", "N", "N", "N", "N", "N", "N", "N", "N", "B", "B", "B", "B", "B", "B", "B", "B", "N", "N", "N", "N", "N", "N", "N", "N", "B", "B", "B", "B", "B", "B", "B", "B", "N", "N", "N", "N", "N", "Ca", "Ca", "Ca", "Ca", "Si", "Si", "Ca", "Ca", "Ca", "Ca", "Si", "Si", "Si", "Si", "Ca", "Ca", "Ca", "Ca", "Ca"], "cartesian_positions_angstrom": [[-2.226, 5.901, -13.181], [0.369, 5.162, -11.944], [0.37, 0.104, -11.717], [3.038, 5.933, -9.713], [0.708, 3.226, -9.586], [-2.627, 4.17, -9.642], [-0.248, 6.848, -9.569], [1.268, 5.043, -8.23], [-1.345, 5.346, -8.145], [1.322, 7.87, -8.164], [-1.159, 2.551, -8.232], [3.853, 4.791, -8.076], [0.052, 5.125, -7.382], [2.497, 5.015, -7.355], [-2.445, 2.566, -7.369], [-0.027, 2.525, -7.216], [4.804, 5.022, -7.106], [-2.239, 5.175, -7.078], [0.385, 7.729, -7.098], [2.072, 2.544, -7.048], [0.037, 6.441, -6.363], [2.568, 6.378, -6.364], [2.497, 3.773, -6.314], [-2.505, 3.884, -6.327], [-0.011, 1.218, -6.335], [-2.602, 6.406, -6.316], [-0.013, 3.837, -6.318], [0.039, 8.931, -6.281], [3.797, 6.375, -5.444], [1.325, 6.394, -5.449], [-1.232, 6.428, -5.424], [-1.313, 8.904, -5.41], [-1.247, 3.837, -5.415], [1.229, 3.839, -5.404], [-3.776, 3.855, -5.396], [1.236, 1.241, -5.387], [3.818, 5.094, -4.524], [1.302, 7.673, -4.513], [-1.262, 5.133, -4.52], [-1.279, 2.546, -4.519], [1.255, 2.54, -4.502], [1.282, 5.119, -4.521], [-1.279, 7.662, -4.511], [-3.827, 5.106, -4.495], [5.101, 5.104, -3.609], [-0.01, 2.551, -3.61], [-2.546, 2.554, -3.612], [-2.543, 5.117, -3.607], [2.545, 2.551, -3.607], [2.554, 5.108, -3.616], [0.007, 5.119, -3.617], [0.011, 7.666, -3.613], [0.0, 1.278, -2.71], [0.0, 3.832, -2.71], [-2.555, 3.832, -2.71], [-2.555, 6.387, -2.71], [2.555, 3.832, -2.71], [2.555, 6.387, -2.71], [0.0, 6.387, -2.71], [0.0, 8.942, -2.71], [-3.832, 3.832, -1.807], [1.278, 1.278, -1.807], [3.832, 6.387, -1.807], [-1.278, 3.832, -1.807], [-1.278, 6.387, -1.807], [3.832, 3.832, -1.807], [1.278, 3.832, -1.807], [1.278, 6.387, -1.807], [-3.832, 5.11, -0.903], [1.278, 2.555, -0.903], [-1.278, 2.555, -0.903], [-1.278, 5.11, -0.903], [-1.278, 7.665, -0.903], [3.832, 5.11, -0.903], [1.278, 5.11, -0.903], [1.278, 7.665, -0.903], [-2.555, 2.555, 0.0], [-2.555, 5.11, 0.0], [5.11, 5.11, 0.0], [0.0, 2.555, 0.0], [0.0, 5.11, 0.0], [0.0, 7.665, 0.0], [2.555, 2.555, 0.0], [2.555, 5.11, 0.0], [-2.555, 3.832, 0.903], [-2.555, 6.387, 0.903], [0.0, 1.278, 0.903], [0.0, 3.832, 0.903], [0.0, 6.387, 0.903], [0.0, 8.942, 0.903], [2.555, 3.832, 0.903], [2.555, 6.387, 0.903], [3.832, 6.387, 1.807], [-1.278, 3.832, 1.807], [-3.832, 3.832, 1.807], [1.278, 1.278, 1.807], [1.278, 3.832, 1.807], [1.278, 6.387, 1.807], [-1.278, 6.387, 1.807], [3.832, 3.832, 1.807], [-1.278, 2.555, 2.71], [-1.278, 5.11, 2.71], [-3.832, 5.11, 2.71], [1.278, 2.555, 2.71], [1.278, 5.11, 2.71], [1.278, 7.665, 2.71], [-1.278, 7.665, 2.71], [3.832, 5.11, 2.71], [5.108, 5.114, 3.609], [0.002, 2.552, 3.61], [2.551, 7.671, 3.615], [-2.552, 5.106, 3.615], [2.56, 2.547, 3.609], [2.55, 5.119, 3.608], [0.003, 5.104, 3.611], [-0.004, 7.675, 3.613], [2.558, 3.834, 4.503], [-0.002, 6.389, 4.507], [0.002, 1.276, 4.51], [-0.002, 8.959, 4.517], [2.541, 6.404, 4.516], [0.013, 3.822, 4.513], [-2.541, 6.37, 4.518], [-2.556, 3.834, 4.522], [3.809, 3.867, 5.397], [1.308, 3.803, 5.396], [-1.28, 1.314, 5.411], [-1.246, 6.346, 5.419], [1.243, 6.434, 5.415], [-3.828, 6.35, 5.417], [1.282, 8.967, 5.442], [-1.278, 3.81, 5.43], [-1.289, 7.668, 6.307], [3.794, 5.148, 6.313], [1.284, 5.112, 6.307], [1.315, 2.519, 6.306], [-1.264, 2.551, 6.33], [1.229, 7.69, 6.352], [-1.228, 5.083, 6.35], [-3.851, 5.116, 6.349], [0.02, 2.544, 7.206], [-0.061, 8.016, 7.107], [0.059, 4.749, 7.111], [-0.031, 10.241, 7.244], [2.519, 5.444, 7.106], [-2.523, 7.351, 7.116], [-2.532, 2.601, 7.369], [-2.573, 5.068, 7.371], [0.211, 3.779, 8.139], [-0.226, 8.968, 8.146], [2.452, 6.357, 8.166], [-2.546, 3.832, 8.179], [-2.45, 6.438, 8.174], [1.273, 7.848, 9.656], [-1.272, 4.996, 9.654], [1.068, 2.241, 9.624], [3.613, 5.019, 9.691], [1.144, 5.035, 11.767], [-4.006, 5.059, 11.764], [0.415, 7.607, 13.218], [3.704, 5.764, 13.241], [1.833, 2.489, 13.223], [-1.46, 4.348, 13.228], [-1.432, 6.454, 15.482], [-0.285, 2.509, 15.495], [3.68, 3.637, 15.491], [2.532, 7.61, 15.474], [1.134, 5.053, 15.444], [-3.994, 5.056, 15.614], [1.823, 2.546, 17.776], [0.412, 7.562, 17.746], [-1.39, 4.328, 17.765]]}}], "notes_on_the_results": {"notes": ["the search could add or remove atoms at the chemical potentials given, as if from a reservoir, and the interface energy includes what that gained; had the two crystals been their only source, with pure elements left over, the same cells would give 3.79 J/m², or less if those elements reacted in turn"]}, "run_times": ["structure search with the learned potential PET-MAD (172 atoms): 1,318 s on 16 vCPUs (AMD EPYC).", "r²SCAN relaxation in our DFT code (172 atoms): 339 s on 16 vCPUs (AMD EPYC).", "r²SCAN single point in our DFT code (172 atoms): 312 s on 16 vCPUs (AMD EPYC)."]}